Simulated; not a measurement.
{"formula": "La7Co2Zn2", "space_group": "Cmmm", "property": "optical response and colour of a metal", "method": {"name": "r²SCAN", "program": "dft", "known_error": "In our tests on 21 metals, its reflectance near 633 nm missed the measured one by 4 percentage points in the median, but by 19 to 28 in copper, TiN and AuAl₂, and in an earlier test by 38 in VN."}, "notes": ["The spectrum is that of independent particles, without local fields or spin–orbit coupling. The free electrons' damping isn't calculated, but taken as 0.1 eV. The transitions between bands are smeared by 0.1 eV, and their lifetimes, which would smooth peaks and dips, are left out.", "A reflectance is a flat surface's at normal incidence, and the colour is that of its mirror reflection in daylight. They and ε are means over polarisations. The film is free-standing and has that mean ε, and the sunlight is AM1.5G. The sphere is far smaller than the wavelength, and a value for a range is a mean over photon energy.", "r²SCAN misplaces the f levels of La, so the transitions from or to them are unreliable.", "The lowest plasmon is taken as the first energy at which ε₁ rises through zero with an ε₂ under 2, or under 5 if that zero is sharp. The strongest peak of energy loss can lie far higher. Over 8 eV ε₁ often grazes zero, so the plasmon can be many eV wide, and another zero could have counted. Its energy hasn't been tested against measurement.", "The remaining notes are on the crystal's structure and ground state.", "r²SCAN puts the magnetic metals Cr, Fe and Co too low in energy beside many of their compounds, so one that has been made can seem unstable, most of all where that element is among its competing phases."], "values": {"unscreened_plasma_energy_of_free_electrons_eV": 2.99, "least_unscreened_plasma_energy_over_polarisations_eV": 2.77, "polarisation_of_plasmon_and_onset": "along c", "lowest_plasmon_eV": 10.37, "interband_onset_eV": null, "reflectance_percent": {"450 nm": 57, "550 nm": 58, "633 nm": 59, "650 nm": 58}, "permittivity_at_633_nm": {"ε1": -3.1, "ε2": 23}, "interband_ε2": {"0.5 eV": 69, "0.75 eV": 44, "1 eV": 37, "1.25 eV": 28, "1.5 eV": 22, "2 eV": 22, "3 eV": 11, "5 eV": 5.4}, "plasmonic_quality_−ε1/ε2_at_633_nm": 0.14, "colour_CIELAB": {"L*": 81, "a*": 1, "b*": 2, "C*": 2}, "sunlight_absorbed_by_an_opaque_piece_percent": 40, "daylight_through_a_10_nm_film_percent": 24, "width_of_hyperbolic_range_eV": 0.0, "absorption_of_a_small_sphere_in_water_um2_per_um3": {"400 to 700 nm": 17, "700 to 1350 nm": 5.5}, "mean_interband_ε2_from_800_to_2500_nm": 37}, "structure": {"cell": {"a": 7.843, "b": 11.525, "c": 7.047}, "sites": [["La", "2a", 0, 0, 0], ["La", "4l", 0, 0.5, 0.2513], ["La", "8m", 0.25, 0.25, 0.2529], ["Co", "4i", 0, 0.3, 0], ["Zn", "4h", 0.1557, 0, 0.5]], "relaxed_in": "r²SCAN", "starting_structure": "a calculated one from the Alexandria database"}, "ground_state": {"method": "r²SCAN", "program": "dft", "energy_above_hull_meV_per_atom": 108, "magnetic_order": "none"}, "notes_on_the_results": {"notes": ["The free electrons' plasma energy is 2.99 eV (2.8 along a, 3.1 along b and 3.1 along c). The plasmon is given for light polarised along c, where the crystal conducts best. That polarisation's ε₁ first rises through zero at 1.58 eV, but with an ε₂ of 17 that is too damped to count as a plasmon. The lowest zero that is sharp, or has little loss, is the plasmon at 10.37 eV.", "For light polarised along c, the ε₂ of the transitions between bands is already over 1 at 0.3 eV, the lowest energy that is looked at, so no onset is given. A clear window, in which it stays under 1 just above the plasmon, is looked for only where the plasmon lies under 5 eV.", "At 633 nm, by axis, ε is −7.6 + 22i along a, −2.1 + 24i along b and 0.39 + 22i along c. Depending on the polarisation, it reflects 62% along a, 58% along b and 55% along c, a contrast of 7 points.", "The absorption of a small sphere of it in water has no strong, clear peak between 0.5 and 5 eV, but rises to 96 μm² per μm³ by 5 eV. The sphere's plasmon needs ε₁ near −3.5 and a small ε₂.", "From 1.55 eV to 1.97 eV, ε₁ is negative for one polarisation and positive for another, and that is the widest of several such stretches. But to count as hyperbolic it has to be larger in size than ε₂ in both, and no such range is 0.05 eV wide. Within that stretch it comes nearest at 1.76 eV, where ε is −6.8 + 25i along a, −0.63 + 23i along b and 3.5 + 19i along c."]}, "run_times": {"this_property": ["r²SCAN single point with independent-particle optics (11 atoms, 192 k-points, 96-point k-mesh for the optics, 250 bands, k·p interpolation between the k-points): 7.0 min on 4 vCPUs (Intel Xeon)."]}}